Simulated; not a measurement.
{"formula": "CaLaIrGe2", "space_group": "C2/m", "property": "orbital make-up of the electronic states", "method": {"name": "r²SCAN, with Löwdin's projections of the states", "program": "our DFT code", "known_error": "In our tests on 61 crystals, our DFT code and VASP agreed within 0.05 eV on a centre and 1 point on a share nine times in ten, but another choice of orbitals often changes a share by 10 to 60% of itself, and typically moves a centre by 0.1 eV, or by 0.3 for an early metal's d and 0.7 for a metal's p."}, "notes": ["Our DFT code projects the states on free atoms' orbitals, made orthogonal by Löwdin's method, and our own script averages over energy, so counts and shares are approximate.", "A shell's centre is the mean energy of the middle 80% of its filled states, over all its element's atoms, and its marks are the means around their 10% and 90% points. Its count includes its share of the bonds, so a formally empty shell has one too.", "Energies are from the Fermi level, and states are counted down to −12 eV, or −17 for La 5d, Ge 4s and Ge 4p. A shell may have gaps between its marks, so its centre is a mean and needn't be a level. Weight in a distant band can pull a mark far out, and the centre too.", "Densities of states are of both spins, and are converged to about 5%, except beside narrow peaks and in dips. Those at the Fermi level are averaged over about 0.1 eV, so beside a steep edge they take in its tail.", "The rest of the states lies in shells that aren't named, such as most elements' outer s, or in no orbital, as between the atoms. Most metals' empty p shells aren't projected on, so their neighbours' counts and shares take in part of that weight.", "The empty d shell of Ca is projected on for the shares, and not for the counts.", "The d shells of Ca and La are wide enough to take in part of the neighbours' states, so their weight in the filled states and at the Fermi level can be too high.", "The f shell of La is empty in the free atom, so its count is mixed in from other states, and its weight in the filled states and at the Fermi level depends much on the projection.", "These states are calculated without spin–orbit coupling, which would split Ir 5d."], "structure": {"cell": {"a": 11.037, "b": 4.313, "c": 11.003, "beta": 116.34}, "sites": [["Ca", "4i", 0.097, 0, 0.4002], ["La", "4i", 0.2913, 0, 0.8496], ["Ir", "4i", 0.4337, 0, 0.184], ["Ge", "4i", 0.0353, 0, 0.9077], ["Ge", "4i", 0.3879, 0, 0.3865]], "relaxed_in": "r²SCAN", "starting_structure": "a calculated one from the Open Quantum Materials Database"}, "values": {"filled_shells": {"La 5d": {"electrons_per_atom": 2.0, "centre_eV": -2.55, "lower_mark_eV": -7.4, "upper_mark_eV": -0.4}, "La 4f": {"electrons_per_atom": 0.2, "centre_eV": -1.53, "lower_mark_eV": -4.2, "upper_mark_eV": -0.2}, "Ir 5d": {"electrons_per_atom": 8.2, "centre_eV": -2.46, "lower_mark_eV": -4.0, "upper_mark_eV": -0.9}, "Ge 4s": {"electrons_per_atom": 1.4, "centre_eV": -8.55, "lower_mark_eV": -10.1, "upper_mark_eV": -4.5}, "Ge 4p": {"electrons_per_atom": 3.2, "centre_eV": -2.49, "lower_mark_eV": -5.5, "upper_mark_eV": -0.4}}, "states_at_the_fermi_level_per_eV_per_atom": 0.52, "mean_states_per_eV_per_atom_in_ranges_from_the_fermi_level": {"−1.5 to 0 eV": 0.7, "−0.3 to 0 eV": 0.68, "0 to 0.3 eV": 0.53, "0 to 1.5 eV": 0.49}, "shares_at_the_fermi_level_percent": {"Ge 4p": 36, "Ir 5d": 22, "La 5d": 20, "Ca 3d": 9, "La 4f": 3, "Ge 4s": 2, "the rest": 8}, "states_at_the_fermi_level_per_eV_per_atom_of_its_element": {"Ca 3d": 0.23, "La 5d": 0.51, "La 4f": 0.084, "Ir 5d": 0.57, "Ge 4s": 0.023, "Ge 4p": 0.47}}, "ground_state": {"method": "r²SCAN", "program": "our DFT code", "energy_above_hull_meV_per_atom": 37, "magnetic_order": "none"}, "notes_on_the_results": {"notes": ["Within 1.5 eV of the Fermi level the density of states, per eV and atom and averaged over about 0.1 eV, is highest (0.89) at −1.25 eV. Within 1.5 eV of the Fermi level it is lowest (0.29) at +1.15 eV."]}, "run_times": {"this_property": ["Our DFT code, r²SCAN single point with density of states, 2 runs (10 atoms, 9×9×9 k-mesh, 17×17×17 k-mesh for the density of states): 3.4 to 3.8 min each on 16 vCPUs (Intel Xeon).", "Of these, the runs added for the analysis of the shells (methods run: r²SCAN) used 54 vCPU-minutes.", "Of these, the runs added for the analysis of the Fermi level (methods run: r²SCAN) used 60 vCPU-minutes.", "A calculation may also rest on runs that weren't added for it."]}}